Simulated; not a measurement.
{"formula": "Ba5Si2Sb", "space_group": "I4/mcm", "property": "relaxed structure and formation energy", "method": {"name": "r²SCAN", "program": "dft", "known_error": "On alloys and other crystals with few anions or none in our tests, it missed measured formation enthalpies by 0.05 eV per atom and volumes by 1.5% on average. Its competing phases and elements may have used any of our builds. Put on one zero, their energies agreed within 0.13 meV per atom in nine of ten, but about one magnetic run in fifty ended in another state."}, "notes": ["A learned potential took the relaxation's first steps, and DFT finished it. No distortion of lower symmetry was looked for, except any that an order of spins or orbitals brings, so the crystal may be unstable against one.", "A label such as Ba1 counts that element's sites, in the structure's order.", "The formation energy is relative to bcc Ba, diamond Si and rhombohedral Sb.", "Our list of phases has no other structure of this formula, so none was compared."], "caution": "Some of these results are doubtful; see the notes after them.", "values": {"formation_energy_eV_per_atom": -0.745, "energy_above_hull_meV_per_atom": 0, "cohesive_energy_eV_per_atom": 3.5, "band_gap_eV": 0.0, "states_at_fermi_level_per_eV_per_atom": 0.02, "unenhanced_sommerfeld_coefficient_mJ_per_K2_per_mol_of_atoms": 0.05, "density_g_per_cm3": 4.6, "volume_Å3_per_atom": 39.04, "magnetic_order": "antiferromagnetic", "kind_of_order_is_decided_in_this_method": true, "net_moment_μB_per_formula_unit": 0.0, "formation_energy_with_spin_orbit_eV_per_atom": -0.746, "band_gap_with_spin_orbit_eV": 0.0, "states_at_fermi_level_with_spin_orbit_per_eV_per_atom": 0.02, "dimensions_of_bonding": 3, "is_polar": false, "nearest_neighbours_Å": {"Si–Si": 2.53, "Ba–Si": 3.39, "Ba–Sb": 3.7}, "neighbours": {"Ba1": "4 Si at 3.60 Å, 8 Ba at 3.96 Å and 2 Sb at 4.06 Å", "Ba2": "3 Si (2 at 3.39 and 1 at 3.58 Å), 2 Sb at 3.70 Å and 4 Ba (2 at 3.96, 1 at 4.02 and 1 at 4.34 Å)", "Si": "1 Si at 2.53 Å and 8 Ba (4 at 3.39, 2 at 3.58 and 2 at 3.60 Å)", "Sb": "10 Ba (8 at 3.70 and 2 at 4.06 Å)"}, "lowest_mixture_of_other_formulas": [{"formula": "Ba5SiSb2", "space_group": "Pnma", "share_of_atoms": 0.5, "formation_energy_eV_per_atom": -1.012, "structure_is_by_analogy": true}, {"formula": "Ba3Si2", "space_group": "P4_32_12", "share_of_atoms": 0.312, "formation_energy_eV_per_atom": -0.484, "structure_is_by_analogy": true}, {"formula": "Ba2Si", "space_group": "Pnma", "share_of_atoms": 0.188, "formation_energy_eV_per_atom": -0.448, "structure_is_from": "the Materials Project"}], "energy_above_that_mixture_meV_per_atom": -4}, "structure": {"cell": {"a": 8.767, "c": 16.255}, "sites": [["Ba", "4c", 0, 0, 0], ["Ba", "16l", 0.1749, 0.6749, 0.1403], ["Si", "8h", 0.3978, 0.8978, 0], ["Sb", "4a", 0, 0, 0.25]], "relaxed_in": "r²SCAN", "before_relaxation": {"source": "a calculated one from the Alexandria database", "space_group": "I4/mcm", "cell": {"a": 8.765, "c": 16.389}, "sites": [["Ba", "4c", 0, 0, 0], ["Ba", "16l", 0.1755, 0.6755, 0.1404], ["Si", "8h", 0.3981, 0.8981, 0], ["Sb", "4a", 0, 0, 0.25]]}}, "notes_on_the_results": {"notes": ["The values with spin–orbit coupling rest on a further run, with no atom moved and the spins started along c. All the others leave it out. The coupling's change in the states at the Fermi level is only rough, above all near a band's edge, since its tetrahedra aren't corrected for the bands' curvature.", "The hull is built from a list of measured and predicted phases of these elements, in the same method. Most of those were relaxed by a learned potential and then loosely by DFT, which in a few left the potential's cell as it was. Unlike the crystal, the competing phases and elements weren't searched for opposed orders of spins that no one atom holds, which could lower some of them.", "The states at the Fermi level are averaged over about 0.1 eV. Its bands overlap so little that this average may be what gives it most of them, so they and the Sommerfeld coefficient are only rough.", "The relaxed crystal is itself among the listed phases, one from Alexandria.", "Each spin is spread over several atoms or lies between them. The spin density's absolute value adds up to 0.89 μB per formula unit, and the moments within atomic spheres, without their signs, to 0.15. The state that counts as parallel spins has a net moment of 1.00 μB per formula unit. DFT often gives a metal weak moments that the real one lacks, so this one's may not be real.", "Any gap is under 0.05 eV, as the valence and conduction bands touch or nearly do.", "With spin–orbit coupling it has no gap, as the valence and conduction bands touch. Without it there is none, as they touch."]}, "run_times": {"relaxation_and_ground_state": ["The learned potential PET-MAD, first guess at the structure, which DFT may not use (16 atoms): 15 s on 4 vCPUs (Intel Xeon).", "r²SCAN single point, 9 runs (16 atoms): from 9 s (3×3×3 k-mesh, light settings) to 40 s (3×3×3 k-mesh, spin-polarised, light settings) on 4 vCPUs (AMD EPYC), summing to 3.3 min.", "r²SCAN single point, 4 runs (spin-polarised, light settings): from 11 s (16 atoms, 3×3×3 k-mesh) to 17 s (32 atoms, 16 k-points) on 16 vCPUs (AMD EPYC), summing to 54 s.", "r²SCAN relaxation, 5 runs (16 atoms): from 12 s (75 k-points, spin-polarised, 2 steps) to 18 s (75 k-points, spin-polarised, 5 steps) on 16 vCPUs (AMD EPYC), summing to 67 s.", "r²SCAN single point, 19 runs (spin-polarised): from 15 s (16 atoms, 16 k-points, light settings) to 4.0 min (32 atoms, 54 k-points) on 4 vCPUs (Intel Xeon), summing to 24 min.", "r²SCAN relaxation (32 atoms, 54 k-points, spin-polarised, 3 steps): 1.9 min on 16 vCPUs (Intel Xeon).", "r²SCAN single point with band energies (32 atoms, 54 k-points, bands at 53 k-points, spin-polarised): 5.0 min on 16 vCPUs (Intel Xeon).", "r²SCAN single point with band energies (32 atoms, 54 k-points, bands at 8 k-points, spin-polarised): 2.0 min on 4 vCPUs (Intel Xeon).", "r²SCAN single point with density of states (32 atoms, 3×3×3 k-mesh, 6×6×6 k-mesh for the density of states, spin-polarised): 2.5 min on 16 vCPUs (Intel Xeon).", "r²SCAN+SOC single point with density of states (32 atoms, 3×3×3 k-mesh, 6×6×6 k-mesh for the density of states): 46 min on 16 vCPUs (Intel Xeon).", "r²SCAN+SOC single point with band energies (32 atoms, 3×3×3 k-mesh, bands at 9 k-points): 29 min on 16 vCPUs (Intel Xeon).", "Together these used 25 vCPU-hours."]}}